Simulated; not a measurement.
{"formula": "CsRbGa2I8", "space_group": "R-3", "property": "relaxed structure and formation energy", "method": {"name": "r²SCAN+rVV10", "program": "our DFT code"}, "notes": ["A learned potential took the relaxation's first steps, and DFT finished it. No distortion of lower symmetry was looked for, except any that an order of spins or orbitals brings, so the crystal may be unstable against one.", "The values with spin–orbit coupling rest on a further run, with no atom moved. All the others leave it out. In our tests on six compounds, our DFT code and VASP differed by 0.01 eV per atom on average in the coupling's effect on the formation energy.", "The hull is built from a list of measured and predicted phases of these elements, in the same method. Most of those were relaxed by a learned potential and then loosely by DFT, which in a few left the potential's cell as it was.", "A label such as I1 counts that element's sites, in the structure's order.", "The formation energy is relative to bcc Cs, bcc Rb, α-Ga and solid I₂.", "Our list of phases has no other structure of this formula, so none was compared.", "The gap of a halide in r²SCAN+rVV10 is typically 25 to 35% too narrow, by our tests.", "With spin–orbit coupling a gap in r²SCAN+rVV10 is usually too narrow, so it needn't be nearer the real one than the gap without."], "structure": {"cell": {"a": 7.655, "c": 32.082}, "sites": [["Cs", "3a", 0, 0, 0], ["Rb", "3b", 0, 0, 0.5], ["Ga", "6c", 0, 0, 0.2585], ["I", "6c", 0, 0, 0.3379], ["I", "18f", 0.0087, 0.3965, 0.5647]], "relaxed_in": "r²SCAN+rVV10", "before_relaxation": {"source": "a calculated one from the Alexandria database", "space_group": "R-3", "cell": {"a": 7.896, "c": 33.945}, "sites": [["Cs", "3a", 0, 0, 0], ["Rb", "3b", 0, 0, 0.5], ["Ga", "6c", 0, 0, 0.2574], ["I", "6c", 0, 0, 0.3335], ["I", "18f", 0.0041, 0.396, 0.5659]]}}, "values": {"formation_energy_eV_per_atom": -1.005, "energy_above_hull_meV_per_atom": 16, "cohesive_energy_eV_per_atom": 2.61, "band_gap_eV": 3.16, "gap_is_direct": true, "least_direct_gap_eV": 3.16, "density_g_per_cm3": 4.2, "volume_Å3_per_atom": 45.23, "magnetic_order": "none", "formation_energy_with_spin_orbit_eV_per_atom": -0.992, "band_gap_with_spin_orbit_eV": 2.88, "least_direct_gap_with_spin_orbit_eV": 2.88, "dimensions_of_bonding": 3, "is_polar": false, "nearest_neighbours_Å": {"Ga–I": 2.55, "Rb–I": 3.65, "Cs–I": 4.0}, "neighbours": {"Cs": "12 I (6 at 4.00 and 6 at 4.42 Å) [CsI₁₂ cuboctahedron]", "Rb": "6 I at 3.65 Å [RbI₆ octahedron]", "Ga": "4 I (1 at 2.55 and 3 at 2.57 Å) [GaI₄ tetrahedron]", "I1": "1 Ga at 2.55 Å and 3 Cs at 4.42 Å", "I2": "1 Ga at 2.57 Å, 1 Rb at 3.65 Å and 1 Cs at 4.00 Å"}, "lowest_mixture_of_other_formulas": [{"formula": "CsGaI4", "space_group": "P2_1/c", "share_of_atoms": 0.5, "formation_energy_eV_per_atom": -1.044, "structure_is_by_analogy": true}, {"formula": "RbGaI4", "space_group": "P2_1/c", "share_of_atoms": 0.5, "formation_energy_eV_per_atom": -0.997, "structure_is_by_analogy": true}], "energy_above_that_mixture_meV_per_atom": 16}, "notes_on_the_results": {"notes": ["No moments survive from a start with parallel spins.", "The band gap is direct, at Γ."], "on_the_method": {"known_error": "On compounds with a large volume per atom in our tests, it missed measured formation enthalpies by 0.06 eV per atom and volumes by 1.7% on average. Its competing phases and elements may have used any of our builds. Put on one zero, their energies agreed within 0.13 meV per atom in nine of ten, but about one magnetic run in fifty ended in another state."}}, "run_times": {"relaxation_and_ground_state": ["The learned potential PET-MAD, first guess at the structure, which DFT may not use (12 atoms): 15 s on 4 vCPUs (AMD EPYC).", "Our DFT code, r²SCAN+rVV10 single point, 2 runs (12 atoms): 8 s (16 k-points) and 23 s (25 k-points, spin-polarised) on 4 vCPUs (Intel Xeon).", "Our DFT code, r²SCAN+rVV10 relaxation, 2 runs (12 atoms): 5 s (81 k-points, 2 steps) and 6 s (25 k-points, 6 steps) on 16 vCPUs (AMD EPYC).", "Our DFT code, r²SCAN+rVV10 single point with band energies (12 atoms, 25 k-points, bands at 32 k-points): 14 s on 16 vCPUs (Intel Xeon).", "Our DFT code, r²SCAN+rVV10 single point with band energies (12 atoms, 25 k-points, bands at 3 k-points): 10 s on 4 vCPUs (Intel Xeon).", "Our DFT code, r²SCAN+rVV10+SOC single point with band energies, 2 runs (12 atoms, 16 k-points): 16 s (bands at 8 k-points) and 24 s (with a search for the band edges over many further k-points) on 16 vCPUs (Intel Xeon).", "Together these used 21 vCPU-minutes."]}}